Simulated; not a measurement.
{"formula": "PbS2", "space_group": "I4/mcm", "property": "relaxed structure and formation energy", "method": {"name": "r²SCAN", "program": "dft", "known_error": "On compounds other than oxides and halides in our tests, it missed measured formation enthalpies by 0.06 eV per atom and volumes by 1.6% on average. Its competing phases and elements may have used any of our builds. Put on one zero, their energies agreed within 0.13 meV per atom in nine of ten, but about one magnetic run in fifty ended in another state."}, "notes": ["A learned potential took the relaxation's first steps, and DFT finished it. No distortion of lower symmetry was looked for, except any that an order of spins or orbitals brings, so the crystal may be unstable against one.", "The hull is built from a list of measured and predicted phases of these elements, in the same method. Most of those were relaxed by a learned potential and then loosely by DFT, which in a few left the potential's cell as it was.", "Without spin–orbit coupling, which lowers free atoms of Tl, Pb, Bi and Po, the cohesive energy is too high.", "The formation energy is relative to fcc Pb and orthorhombic S₈.", "Our list of phases has no other structure of this formula, so none was compared.", "The relaxed crystal is itself among the listed phases, one from the Materials Project.", "Without spin–orbit coupling, the gap in r²SCAN of a compound of Pb, Bi or Po can be far wider than the real one, as it is in PbTe and Bi₂Te₃.", "With spin–orbit coupling a gap in r²SCAN is usually too narrow, so it needn't be nearer the real one than the gap without."], "caution": "Some of these results are doubtful; see the notes after them.", "structure": {"cell": {"a": 6.153, "c": 7.552}, "sites": [["Pb", "4a", 0, 0, 0.25], ["S", "8h", 0.1194, 0.6194, 0]], "relaxed_in": "r²SCAN", "before_relaxation": {"source": "a calculated one from the Materials Project", "space_group": "I4/mcm", "cell": {"a": 6.15, "c": 7.553}, "sites": [["Pb", "4a", 0, 0, 0.25], ["S", "8h", 0.119, 0.619, 0]]}}, "values": {"formation_energy_eV_per_atom": -0.399, "energy_above_hull_meV_per_atom": 45, "cohesive_energy_eV_per_atom": 3.31, "band_gap_eV": 0.28, "gap_is_direct": false, "least_direct_gap_eV": 1.04, "density_g_per_cm3": 6.3, "volume_Å3_per_atom": 23.82, "magnetic_order": "none", "formation_energy_with_spin_orbit_eV_per_atom": -0.318, "band_gap_with_spin_orbit_eV": 0.0, "states_at_fermi_level_with_spin_orbit_per_eV_per_atom": null, "dimensions_of_bonding": 3, "is_polar": false, "nearest_neighbours_Å": {"S–S": 2.08, "Pb–S": 3.1}, "neighbours": {"Pb": "8 S at 3.10 Å", "S": "1 S at 2.08 Å and 4 Pb at 3.10 Å"}, "shortest_distances_of_other_pairs_Å": {"Pb–Pb": 3.78}, "lowest_mixture_of_other_formulas": [{"formula": "PbS", "space_group": "Fm-3m", "share_of_atoms": 0.667, "formation_energy_eV_per_atom": -0.666, "structure_is_from": "the Materials Project"}, {"formula": "S", "share_of_atoms": 0.333}], "energy_above_that_mixture_meV_per_atom": 45}, "notes_on_the_results": {"notes": ["The values with spin–orbit coupling rest on a further run, with no atom moved. All the others leave it out. In our tests on four compounds of Pb, formation energies lay 0.12 eV per atom below measured enthalpies on average without the coupling, and 0.03 below with it. Its states at the Fermi level have no value with spin–orbit coupling, since the mesh of k-points doesn't resolve so few.", "With a gap as narrow as this crystal's, r²SCAN can put the wrong valley lowest, as it does in Ge.", "Through its 8 S, Pb shares faces with 2 Pb, edges with 4 Pb, and corners with 8 Pb.", "No moments survive from a start with parallel spins.", "The band gap is indirect, from the zone-boundary point k = (0, 0, 1) to a point near k = (0.76, 0.24, 0). The least direct gap lies at a point near k = (0.81, 0.19, 0). Here k is in the reciprocal axes of the conventional cell.", "With spin–orbit coupling any gap is at most 0.04 eV."]}, "run_times": {"relaxation_and_ground_state": ["The learned potential PET-MAD, first guess at the structure, which DFT may not use (6 atoms): 6 s on 4 vCPUs (AMD EPYC).", "r²SCAN single point, 2 runs (6 atoms): 4 s (75 k-points, spin-polarised) and 5 s (5×5×5 k-mesh) on 4 vCPUs (AMD EPYC).", "r²SCAN relaxation, 2 runs (6 atoms): 7 s (75 k-points, 6 steps) and 9 s (7×7×7 k-mesh, 4 steps) on 4 vCPUs (AMD EPYC).", "r²SCAN single point with band energies, 3 runs (6 atoms, 144 k-points): from 3 s (bands at 21 k-points) to 5 s (bands at 91 k-points) on 4 vCPUs (AMD EPYC), summing to 12 s.", "r²SCAN+SOC single point with band energies (6 atoms, 5×5×5 k-mesh, bands at 12 k-points): 9 s on 4 vCPUs (AMD EPYC).", "r²SCAN+SOC single point with density of states (6 atoms, 5×5×5 k-mesh, 10×10×10 k-mesh for the density of states): 9 s on 16 vCPUs (AMD EPYC).", "Together these used 5.9 vCPU-minutes."]}}